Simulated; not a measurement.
{"formula": "Y3Cu2In9", "space_group": "Immm", "property": "electric field gradients and quadrupole couplings", "method": {"name": "r²SCAN", "program": "dft", "known_error": "In our tests on 74 crystals, 83 quadrupole couplings of various elements lay typically 10% from the measured ones, and within 25% four times in five, though small ones can be far off."}, "notes": ["The gradients are for atoms at rest. Vzz is the tensor's principal value of largest size. A coupling is the size of eQVzz/h, for the isotope's tabulated quadrupole moment Q (Stone, IAEA, INDC(NDS)-0833, 2021). A site's number counts its element's sites in the structure's order.", "Spin–orbit coupling is left out, which can move the gradients at and beside In. In our tests it moved some heavy elements' by next to nothing, and Bi's in Bi₂Se₃ by over half."], "caution": "Some of these results are doubtful; see the notes after them.", "structure": {"cell": {"a": 4.463, "b": 11.254, "c": 12.866}, "sites": [["Y", "2a", 0, 0, 0], ["Y", "4i", 0, 0, 0.3171], ["Cu", "4h", 0, 0.1955, 0.5], ["In", "2d", 0.5, 0, 0.5], ["In", "8l", 0, 0.2862, 0.1314], ["In", "8l", 0, 0.3735, 0.3502]], "relaxed_in": "r²SCAN", "starting_structure": "a guess, made by putting other elements into a known structure and scaling its cell"}, "values": {"sites": {"Y1": {"Vzz_1e21_V_per_m2": 5.23, "asymmetry": 0.22}, "Y2": {"Vzz_1e21_V_per_m2": -2.9, "asymmetry": 0.84}, "Cu": {"Vzz_1e21_V_per_m2": -0.32, "asymmetry": 0.8, "Vzz_axis": "along c", "isotope": "63Cu", "quadrupole_coupling_size_MHz": 1.7, "highest_NQR_line_MHz": 0.936}, "In1": {"Vzz_1e21_V_per_m2": 9.73, "asymmetry": 0.89, "isotope": "115In", "quadrupole_coupling_size_MHz": 182, "highest_NQR_line_MHz": 28.2}, "In2": {"Vzz_1e21_V_per_m2": 8.17, "asymmetry": 0.1, "isotope": "115In", "quadrupole_coupling_size_MHz": 153, "highest_NQR_line_MHz": 25.4}, "In3": {"Vzz_1e21_V_per_m2": 5.04, "asymmetry": 0.42, "isotope": "115In", "quadrupole_coupling_size_MHz": 94.0, "highest_NQR_line_MHz": 15.4}}}, "ground_state": {"method": "r²SCAN", "program": "dft", "energy_above_hull_meV_per_atom": 101, "magnetic_order": "none"}, "notes_on_the_results": {"notes": ["At Cu, a coarser mesh of k-points changes the gradient by 18%.", "By Löwdin's projections, Cu's d orbitals hold 9.75 electrons, and dxy + dx²−y² − (dxz + dyz)/2 − dz² is +0.02, with z along the axis of Vzz. These counts move charge from anions to cations, so they compare only between sites with like neighbours, and to about 0.03 electron. A positive imbalance makes Vzz more positive, but uneven p orbitals, which aren't counted, often outweigh it.", "At Y1, Y2, In1, In2 and In3, a coarser mesh of k-points may change the gradient by up to a quarter, or by 0.04 × 10²¹ V/m² where it is small.", "Where the asymmetry is near 1, Vzz's sign and axis say little."]}, "run_times": {"this_property": ["r²SCAN single point with electric field gradients, 2 runs (14 atoms): 8 s (288 k-points) and 12 s (640 k-points) on 16 vCPUs (AMD EPYC).", "r²SCAN single point (14 atoms, 288 k-points): 30 s on 16 vCPUs (Intel Xeon).", "Together these used 13 vCPU-minutes."]}}